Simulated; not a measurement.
{"formula": "Li2Cr3NbO8", "space_group": "P6_3mc", "property": "band gap", "method": {"name": "HSE06, without phonons or spin–orbit coupling", "program": "dft", "known_error": "In our tests on 44 magnetic insulators of 3d metals, HSE06 missed the measured gap, mostly an edge of absorption, by 0.7 eV on average, and was usually too wide."}, "notes": ["Whether the gap is direct is judged in the zone of the magnetic cell, which is twice as large as the crystal's primitive cell and folds its bands.", "Excitations within a partly filled d shell can absorb light far below this gap.", "The remaining notes are on the crystal's structure and ground state.", "r²SCAN+U can choose the wrong magnetic order, or give one to a crystal that really has none."], "caution": "The crystal's structure or ground state is in some doubt; see the notes after the results.", "structure": {"cell": {"a": 5.861, "c": 9.502}, "sites": [["Li", "2a", 0, 0, 0], ["Li", "2b", "1/3", "2/3", 0.0908], ["Cr", "6c", 0.1708, 0.8292, 0.7773], ["Nb", "2b", "1/3", "2/3", 0.4998], ["O", "2a", 0, 0, 0.1848], ["O", "2b", "1/3", "2/3", 0.8864], ["O", "6c", 0.1666, 0.8334, 0.3983], ["O", "6c", 0.4808, 0.5192, 0.6512]], "relaxed_in": "r²SCAN+U (U = 1 eV on Cr)", "starting_structure": "a calculated one from the Materials Project"}, "values": {"band_gap_eV": 3.5, "gap_type": "indirect", "least_direct_gap_eV": 3.54, "sizes_of_the_largest_moments_within_atomic_spheres_μB": {"Cr": 2.42}}, "ground_state": {"method": "r²SCAN+U", "program": "dft", "energy_above_hull_meV_per_atom": 4, "band_gap_eV": 2.2, "magnetic_order": "antiferromagnetic"}, "notes_on_the_results": {"notes": ["The remaining notes are on the crystal's structure and ground state.", "Learned potentials relaxed some other structures of this formula and put them higher, and DFT didn't calculate them, so one may still be lower.", "A non-collinear magnetic order, of which none was calculated, is likely to be lower.", "In its magnetic order, a distortion strains the crystal by up to 0.3% and shifts atoms by up to 0.01 Å, which is averaged out in the structure that is given."]}, "run_times": {"this_property": ["HSE06 single point with band energies (56 atoms, 18 k-points, bands at 9 k-points, spin-polarised): 4.9 min on 32 vCPUs (Intel Xeon)."]}}